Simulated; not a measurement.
{"formula": "K2Th2SnTe6", "space_group": "C2/m", "property": "electric field gradients and quadrupole couplings", "method": {"name": "r²SCAN+rVV10", "program": "dft", "known_error": "In our tests on 74 crystals, 83 quadrupole couplings of various elements lay typically 10% from the measured ones, and within 25% four times in five, though small ones can be far off."}, "notes": ["The gradients are for atoms at rest. Vzz is the tensor's principal value of largest size. A coupling is the size of eQVzz/h, for the isotope's tabulated quadrupole moment Q (Stone, IAEA, INDC(NDS)-0833, 2021). A site's number counts its element's sites in the structure's order.", "Spin–orbit coupling is left out, which can move the gradients at and beside Th, Sn and Te. In our tests it moved some heavy elements' by next to nothing, and Bi's in Bi₂Se₃ by over half.", "We haven't compared a gradient at Th with measurement, so the known error doesn't cover it.", "The remaining notes are on the crystal's structure and ground state.", "The gap in r²SCAN+rVV10 is typically 20 to 30% too narrow, by our tests."], "values": {"sites": {"K": {"Vzz_1e21_V_per_m2": -0.64, "asymmetry": 0.32, "Vzz_axis": "at 49° to its shortest bond (to Te)", "isotope": "39K", "quadrupole_coupling_size_MHz": 0.939, "highest_NQR_line_MHz": 0.477}, "Th": {"Vzz_1e21_V_per_m2": 4.64, "asymmetry": 0.13, "isotope": "229Th", "quadrupole_coupling_size_MHz": 349, "highest_NQR_line_MHz": 104}, "Sn": {"Vzz_1e21_V_per_m2": -3.03, "asymmetry": 0.35}, "Te1": {"Vzz_1e21_V_per_m2": 13.8, "asymmetry": 0.09}, "Te2": {"Vzz_1e21_V_per_m2": 14.5, "asymmetry": 0.08}}}, "structure": {"cell": {"a": 7.903, "b": 13.696, "c": 8.499, "beta": 107.57}, "sites": [["K", "4g", 0, 0.1631, 0], ["Th", "4h", 0, 0.3331, 0.5], ["Sn", "2c", 0, 0, 0.5], ["Te", "4i", 0.2718, 0, 0.2848], ["Te", "8j", 0.2402, 0.169, 0.7146]], "relaxed_in": "r²SCAN+rVV10", "starting_structure": "a calculated one from the Alexandria database"}, "ground_state": {"method": "r²SCAN+rVV10", "program": "dft", "energy_above_hull_meV_per_atom": 19, "magnetic_order": "none"}, "run_times": {"this_property": ["r²SCAN+rVV10 single point with electric field gradients (11 atoms, 100 k-points): 17 s on 16 vCPUs (Intel Xeon)."]}}